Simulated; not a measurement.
{"formula": "Y2CuGa3", "space_group": "Pmm2", "property": "optical response and colour of a metal", "method": {"name": "r²SCAN", "program": "dft", "known_error": "In our tests on 21 metals, its reflectance near 633 nm missed the measured one by 4 percentage points in the median, but by 19 to 28 in copper, TiN and AuAl₂, and in an earlier test by 38 in VN."}, "notes": ["The spectrum is that of independent particles, without local fields or spin–orbit coupling. The free electrons' damping isn't calculated, but taken as 0.1 eV. The transitions between bands are smeared by 0.1 eV, and their lifetimes, which would smooth peaks and dips, are left out.", "A reflectance is a flat surface's at normal incidence, and the colour is that of its mirror reflection in daylight. They and ε are means over polarisations. The film is free-standing and has that mean ε, and the sunlight is AM1.5G. The sphere is far smaller than the wavelength, and a value for a range is a mean over photon energy. The dip is the lowest clear local minimum from 390 to 750 nm, and its place is only rough.", "The lowest plasmon is taken as the first energy at which ε₁ rises through zero with an ε₂ under 2, or under 5 if that zero is sharp. The strongest peak of energy loss can lie far higher. Over 8 eV ε₁ often grazes zero, so the plasmon can be many eV wide, and another zero could have counted. Its energy hasn't been tested against measurement."], "caution": "The crystal's structure or ground state is in some doubt; see the notes after the results.", "structure": {"cell": {"a": 3.708, "b": 4.299, "c": 7.452}, "sites": [["Y", "1a", 0, 0, 0], ["Y", "1b", 0, 0.5, 0.4919], ["Cu", "1c", 0.5, 0, 0.3254], ["Ga", "1c", 0.5, 0, 0.6518], ["Ga", "1d", 0.5, 0.5, 0.1707], ["Ga", "1d", 0.5, 0.5, 0.8317]], "relaxed_in": "r²SCAN", "starting_structure": "a calculated one from the Alexandria database"}, "values": {"unscreened_plasma_energy_of_free_electrons_eV": 4.77, "least_unscreened_plasma_energy_over_polarisations_eV": 3.89, "polarisation_of_plasmon_and_onset": "along a", "lowest_plasmon_eV": 14.1, "interband_onset_eV": null, "reflectance_percent": {"450 nm": 42, "550 nm": 45, "633 nm": 55, "650 nm": 56}, "permittivity_at_633_nm": {"ε1": -4.5, "ε2": 15}, "dip_in_reflectance": {"wavelength_nm": 400, "reflectance_percent": 40}, "interband_ε2": {"0.5 eV": 53, "0.75 eV": 24, "1 eV": 17, "1.25 eV": 16, "1.5 eV": 22, "2 eV": 14, "3 eV": 9.6, "5 eV": 9.9}, "plasmonic_quality_−ε1/ε2_at_633_nm": 0.31, "colour_CIELAB": {"L*": 74, "a*": 6, "b*": 6, "C*": 9}, "sunlight_absorbed_by_an_opaque_piece_percent": 44, "daylight_through_a_10_nm_film_percent": 36, "width_of_hyperbolic_range_eV": 0.0, "absorption_of_a_small_sphere_in_water_um2_per_um3": {"400 to 700 nm": 20, "700 to 1350 nm": 6.3}, "mean_interband_ε2_from_800_to_2500_nm": 23}, "ground_state": {"method": "r²SCAN", "program": "dft", "energy_above_hull_meV_per_atom": 10, "magnetic_order": "none"}, "notes_on_the_results": {"notes": ["The free electrons' plasma energy is 4.77 eV (6.1 along a, 4.0 along b and 3.9 along c). The plasmon is given for light polarised along a, where the crystal conducts best. That polarisation's ε₁ first rises through zero at 2.28 eV, but with an ε₂ of 11 that is too damped to count as a plasmon. The lowest zero that is sharp, or has little loss, is the plasmon at 14.10 eV.", "Up to 8 eV, the mean ε₂ of the transitions between bands has local peaks of 23 at 1.6 eV and 14 at 3.9 eV. For light polarised along a, the ε₂ of the transitions between bands is already over 1 at 0.3 eV, the lowest energy that is looked at, so no onset is given. A clear window, in which it stays under 1 just above the plasmon, is looked for only where the plasmon lies under 5 eV.", "At 633 nm, by axis, ε is −1.4 + 12i along a, −5.1 + 16i along b and −6.9 + 16i along c. Depending on the polarisation, it reflects 48% along a, 57% along b and 60% along c, a contrast of 12 points.", "The absorption of a small sphere of it in water has no strong, clear peak between 0.5 and 5 eV, but rises to 55 μm² per μm³ by 5 eV. The sphere's plasmon needs ε₁ near −3.5 and a small ε₂.", "From 2.52 eV to 4.26 eV, ε₁ is negative for one polarisation and positive for another, and that is the widest of several such stretches. But to count as hyperbolic it has to be larger in size than ε₂ in both, and no such range is 0.05 eV wide. Within that stretch it comes nearest at 2.88 eV, where ε is −3.4 + 11i along a, 3.9 + 8.4i along b and 3.8 + 11i along c.", "The remaining notes are on the crystal's structure and ground state.", "The crystal lies 10 meV per atom above another structure of this formula, one built by analogy with a form of Y₂CuSi₃, in space group Fmmm."]}, "run_times": {"this_property": ["r²SCAN single point with independent-particle optics (6 atoms, 448 k-points, 224-point k-mesh for the optics, 87 bands, k·p interpolation between the k-points): 77 s on 4 vCPUs (Intel Xeon)."]}}